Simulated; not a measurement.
{"formula": "Ti2CoAs", "space_group": "P2_1/m", "property": "electric field gradients and quadrupole couplings", "method": {"name": "r²SCAN", "program": "dft", "known_error": "In our tests on 74 crystals, none a known magnet or with a U, 83 quadrupole couplings lay typically 10% from the measured ones, but small ones can be far off, and in four salts with nearly degenerate d orbitals Fe's Mössbauer splittings were mostly 1.6 to 3 times too large."}, "notes": ["The gradients are for atoms at rest. Vzz is the tensor's principal value of largest size. A coupling is the size of eQVzz/h, for the isotope's tabulated quadrupole moment Q (Stone, IAEA, INDC(NDS)-0833, 2021). A site's number counts its element's sites in the structure's order.", "The gradients are those of the magnetic state, whose order, uneven filling of the orbitals or slight distortion can give a site a gradient or an asymmetry that the structure's symmetry forbids. Where it makes a site's atoms differ, the largest is given. An NQR line leaves out the hyperfine field of that order, which would split it.", "The remaining notes are on the crystal's structure and ground state.", "r²SCAN puts the magnetic metals Cr, Fe and Co too low in energy beside many of their compounds, so one that has been made can seem unstable, most of all where that element is among its competing phases."], "caution": "Some of these results are doubtful; see the notes after them.", "values": {"sites": {"Ti1": {"Vzz_1e21_V_per_m2": 1.36, "asymmetry": 0.04, "isotope": "49Ti", "quadrupole_coupling_size_MHz": 8.13, "highest_NQR_line_MHz": 1.74}, "Ti2": {"Vzz_1e21_V_per_m2": -1.83, "asymmetry": 0.26, "isotope": "49Ti", "quadrupole_coupling_size_MHz": 10.9, "highest_NQR_line_MHz": 2.33}, "Co": {"Vzz_1e21_V_per_m2": -3.02, "asymmetry": 0.07, "isotope": "59Co", "quadrupole_coupling_size_MHz": 30.6, "highest_NQR_line_MHz": 6.56}, "As": {"Vzz_1e21_V_per_m2": 1.75, "asymmetry": 0.57, "Vzz_axis": "at 85° to its shortest bond (to Co)", "isotope": "75As", "quadrupole_coupling_size_MHz": 13.1, "highest_NQR_line_MHz": 6.91}}}, "structure": {"cell": {"a": 5.013, "b": 3.542, "c": 7.044, "beta": 109.05}, "sites": [["Ti", "2e", 0.1866, 0.25, 0.4112], ["Ti", "2e", 0.7445, 0.25, 0.9414], ["Co", "2e", 0.1206, 0.25, 0.7923], ["As", "2e", 0.6216, 0.25, 0.2905]], "relaxed_in": "r²SCAN", "starting_structure": "a calculated one from the Alexandria database"}, "ground_state": {"method": "r²SCAN", "program": "dft", "energy_above_hull_meV_per_atom": 113, "magnetic_order": "antiferromagnetic", "kind_of_order_is_decided_in_this_method": false}, "notes_on_the_results": {"notes": ["By Löwdin's projections, As's p orbital along the axis of Vzz holds 1.36 electrons, and the two across it 1.35 each on average. These counts move charge from anions to cations, so they compare only between sites with like neighbours, and to about 0.03 electron. In our tests an imbalance of under 0.2 electron followed the gradient poorly.", "At Ti1, Ti2 and Co, a coarser mesh of k-points may change the gradient by up to a quarter, or by 0.04 × 10²¹ V/m² where it is small.", "The remaining notes are on the crystal's structure and ground state.", "The magnetic order is undecided, since the lowest states are too close to rank with confidence. DFT often gives a metal weak moments that the real one lacks, so this one's may not be real."]}, "run_times": {"this_property": ["r²SCAN single point with electric field gradients, 2 runs (16 atoms, spin-polarised): 2.5 min (384 k-points) and 7.4 min (968 k-points) on 16 vCPUs (AMD EPYC).", "r²SCAN single point (16 atoms, 384 k-points, spin-polarised): 5.9 min on 16 vCPUs (AMD EPYC).", "Together these used 4.2 vCPU-hours."]}}